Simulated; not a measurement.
{"formula": "BaAgIn2", "space_group": "R-3m", "property": "orbital make-up of the electronic states", "method": {"name": "r²SCAN, with Löwdin's projections of the states", "program": "our DFT code", "known_error": "In our tests on 61 crystals, our DFT code and VASP agreed within 0.05 eV on a centre and 1 point on a share nine times in ten, but another choice of orbitals often changes a share by 10 to 60% of itself, and typically moves a centre by 0.1 eV, or by 0.3 for an early metal's d and 0.7 for a metal's p."}, "notes": ["Our DFT code projects the states on free atoms' orbitals, made orthogonal by Löwdin's method, and our own script averages over energy, so counts and shares are approximate.", "A shell's centre is the mean energy of the middle 80% of its filled states, over all its element's atoms, and its marks are the means around their 10% and 90% points. Its count includes its share of the bonds, so a formally empty shell has one too.", "Energies are from the Fermi level, and states are counted down to −12 eV, or −17 for Ba 5p, In 5s and In 5p. A shell may have gaps between its marks, so its centre is a mean and needn't be a level. Weight in a distant band can pull a mark far out, and the centre too.", "Densities of states are of both spins, and are converged to about 5%, except beside narrow peaks and in dips. Those at the Fermi level are averaged over about 0.1 eV, so beside a steep edge they take in its tail.", "The rest of the states lies in shells that aren't named, such as most elements' outer s, or in no orbital, as between the atoms. Most metals' empty p shells aren't projected on, so their neighbours' counts and shares take in part of that weight.", "The empty d shell of Ba is projected on for the shares, and not for the counts.", "The d shell of Ba is wide enough to take in part of the neighbours' states, so its weight at the Fermi level can be too high.", "These states are calculated without spin–orbit coupling, which would split Ba 5p and In 5p."], "values": {"filled_shells": {"Ba 5p": {"electrons_per_atom": 6.0, "centre_eV": -13.9, "lower_mark_eV": -14.1, "upper_mark_eV": -13.8}, "Ag 4d": {"electrons_per_atom": 9.8, "centre_eV": -4.91, "lower_mark_eV": -5.7, "upper_mark_eV": -4.3}, "In 5s": {"electrons_per_atom": 1.4, "centre_eV": -5.04, "lower_mark_eV": -7.5, "upper_mark_eV": -1.5}, "In 5p": {"electrons_per_atom": 2.5, "centre_eV": -1.92, "lower_mark_eV": -6.4, "upper_mark_eV": -0.2}}, "states_at_the_fermi_level_per_eV_per_atom": 0.62, "mean_states_per_eV_per_atom_in_ranges_from_the_fermi_level": {"−1.5 to 0 eV": 0.6, "−0.3 to 0 eV": 0.87, "0 to 0.3 eV": 0.4, "0 to 1.5 eV": 0.39}, "shares_at_the_fermi_level_percent": {"In 5p": 59, "Ba 5d": 27, "In 5s": 5, "Ag 4d": 3, "the rest": 7}, "states_at_the_fermi_level_per_eV_per_atom_of_its_element": {"Ba 5d": 0.66, "Ag 4d": 0.069, "In 5s": 0.061, "In 5p": 0.73}}, "structure": {"cell": {"a": 4.763, "c": 19.007}, "sites": [["Ba", "3a", 0, 0, 0], ["Ag", "3b", 0, 0, 0.5], ["In", "6c", 0, 0, 0.2089]], "relaxed_in": "r²SCAN", "starting_structure": "a calculated one from the Alexandria database"}, "ground_state": {"method": "r²SCAN", "program": "our DFT code", "energy_above_hull_meV_per_atom": 87, "magnetic_order": "none"}, "notes_on_the_results": {"notes": ["Within 1.5 eV of the Fermi level the density of states, per eV and atom and averaged over about 0.1 eV, is highest (0.92) at −0.20 eV. It stays above half of that from −1.03 to +0.08 eV. Within 1.5 eV of the Fermi level it is lowest (0.24) at the lower end of that range.", "The remaining notes are on the crystal's structure and ground state.", "Another structure of this formula, one from Alexandria in space group P2_1/m, lies 40 meV per atom below the crystal."]}, "run_times": {"this_property": ["Our DFT code, r²SCAN single point with density of states, 2 runs (4 atoms, 9×9×9 k-mesh, 16×16×16 k-mesh for the density of states): 18 to 20 s each on 16 vCPUs (Intel Xeon).", "Of these, the runs added for the analysis of the shells (methods run: r²SCAN) used 4.8 vCPU-minutes.", "Of these, the runs added for the analysis of the Fermi level (methods run: r²SCAN) used 5.3 vCPU-minutes.", "A calculation may also rest on runs that weren't added for it."]}}